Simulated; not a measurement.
{"formula": "K2CuMgCl5", "space_group": "Cmc2_1", "property": "effective masses", "method": {"name": "r²SCAN+rVV10 without spin–orbit coupling or phonons, as the bare bands' conductivity masses, averaged over each edge's carriers at 300 K", "program": "The DFT code and BoltzTraP2 26.3.1", "known_error": "We have no test on bands as narrow as its holes', whose masses depend strongly on the functional, and whose real carriers often hop as small polarons, while in our tests the electrons' masses of 12 semiconductors were 8% off HSE06's."}, "notes": ["A carrier's mass is the harmonic mean over directions.", "The distance to the next band is the least at one k-point, among the states within 0.1 eV of the edge.", "Values are capped at 50 mₑ. A heavier mass is only rough, and the interpolation's noise can make it far too light.", "Coordinates of k are in the reciprocal axes of the conventional cell.", "The remaining notes are on the crystal's structure and ground state.", "r²SCAN binds monovalent Cu in halides too weakly against divalent Cu and the metal, by 0.3 to 0.5 eV for each Cu atom in our tests against measurement. So it makes the real CuCl, CuBr and CuI unstable, and halides with less Cu too stable.", "r²SCAN+rVV10 puts Cu's and Ag's filled d levels too high, so such a compound's gap is typically 1 to 2 eV too narrow, and can close."], "caution": "Some of these results are doubtful; see the notes after them.", "structure": {"cell": {"a": 3.856, "b": 17.806, "c": 12.454}, "sites": [["K", "4a", 0, 0.1154, 0], ["K", "4a", 0, 0.1291, 0.3767], ["Cu", "4a", 0, 0.4521, 0.2491], ["Mg", "4a", 0, 0.2064, 0.6747], ["Cl", "4a", 0, 0.0646, 0.6543], ["Cl", "4a", 0, 0.2904, 0.0404], ["Cl", "4a", 0, 0.3048, 0.3121], ["Cl", "4a", 0, 0.3429, 0.6861], ["Cl", "4a", 0, 0.501, 0.4122]], "relaxed_in": "r²SCAN+rVV10", "starting_structure": "a calculated one from the Alexandria database"}, "values": {"electron_mass_mₑ": 0.42, "electron_masses_by_direction_mₑ": {"along a": 0.36, "along c": 0.44, "along b": 0.49}, "electron_density_of_states_mass_mₑ": 0.42, "effective_density_of_conduction_states_at_300_K_per_cm3": 6.9e+18, "conduction_bottom_at": "Γ", "distance_to_the_next_conduction_band_eV": 0.88, "hole_mass_mₑ": 4.3, "hole_masses_by_direction_mₑ": {"along a": 1.7, "along c": 9.1, "along b": "over 50"}, "hole_density_of_states_mass_mₑ": 6.3, "effective_density_of_valence_states_at_300_K_per_cm3": 4e+20, "valence_top_at": "Γ", "distance_to_the_next_valence_band_eV": 0.0}, "ground_state": {"method": "r²SCAN+rVV10", "program": "dft", "energy_above_hull_meV_per_atom": 21, "magnetic_order": "none"}, "notes_on_the_results": {"notes": ["Holes, whose edge lies at Γ: 1.71 mₑ along a, 9.10 along c and 3300 along b, with a harmonic mean of 4.33. Their density-of-states mass, with all bands and valleys, is 6.29 mₑ. At the edge's own wavevector, the next band lies 0.08 eV lower. Among the states within 0.1 eV of the edge, that vertical distance falls to zero.", "With spin–orbit coupling the valence top is at a point near k = (0.04, 0.96, 0), so the holes' masses may differ from these."]}, "run_times": {"this_property": ["r²SCAN+rVV10 single point with band energies, 5 runs (18 atoms, 24 k-points): from 14 s (bands at 34 k-points) to 47 s (bands at 320 k-points) on 16 vCPUs, summing to 2.6 min.", "r²SCAN+rVV10 single point with band energies, 2 runs (18 atoms, 24 k-points): 20 s (bands at 1 k-point) and 27 s (bands at 8 k-points) on 4 vCPUs (Intel Xeon).", "BoltzTraP2, band interpolation and Boltzmann transport (18 atoms, 6 bands, 199 irreducible k-points): 10 s on 4 vCPUs (AMD EPYC).", "Together these used 45 vCPU-minutes."]}}